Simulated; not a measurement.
{"formula": "PdPt2Br6", "space_group": "C2/c", "property": "orbital make-up of the electronic states", "method": {"name": "r²SCAN+rVV10, with Löwdin's projections of the states", "program": "our DFT code", "known_error": "In our tests on 61 crystals, our DFT code and VASP agreed within 0.05 eV on a centre and 1 point on a share nine times in ten, but another choice of orbitals often changes a share by 10 to 60% of itself, and typically moves a centre by 0.1 eV, or by 0.3 for an early metal's d and 0.7 for a metal's p."}, "notes": ["Our DFT code projects the states on free atoms' orbitals, made orthogonal by Löwdin's method, and our own script averages over energy, so counts and shares are approximate.", "A shell's centre is the mean energy of the middle 80% of its filled states, over all its element's atoms, and its marks are the means around their 10% and 90% points. Its count includes its share of the bonds, so a formally empty shell has one too.", "Energies are from the valence-band top, and states are counted down to −12 eV, or −17 for Br 4p. A shell may have gaps between its marks, so its centre is a mean and needn't be a level. Weight in a distant band can pull a mark far out, and the centre too.", "The shares of the highest filled and the lowest empty state are means over any states that are degenerate with them. Those within 0.3 eV can differ, since a flatter band nearby can outweigh that state.", "The rest of the states lies in shells that aren't named, such as most elements' outer s, or in no orbital, as between the atoms. Most metals' empty p shells aren't projected on, so their neighbours' counts and shares take in part of that weight.", "These states are calculated without spin–orbit coupling, which would split Br 4p and Pt 5d."], "caution": "The crystal's structure or ground state is in some doubt; see the notes after the results.", "values": {"filled_shells": {"Pd 4d": {"electrons_per_atom": 9.0, "centre_eV": -2.07, "lower_mark_eV": -4.7, "upper_mark_eV": -0.7}, "Pt 5d": {"electrons_per_atom": 8.7, "centre_eV": -2.06, "lower_mark_eV": -5.2, "upper_mark_eV": -0.4}, "Br 4p": {"electrons_per_atom": 5.2, "centre_eV": -3.33, "lower_mark_eV": -5.6, "upper_mark_eV": -0.8}}, "shares_within_0.3_eV_of_the_valence_band_top_percent": {"Pt 5d": 47, "Br 4p": 43, "Pd 4d": 7, "the rest": 3}, "shares_within_0.3_eV_of_the_conduction_band_bottom_percent": {"Br 4p": 49, "Pd 4d": 35, "Pt 5d": 11, "the rest": 5}, "shares_of_the_highest_filled_state_percent": {"Br 4p": 51, "Pt 5d": 41, "Pd 4d": 7, "the rest": 2}, "shares_of_the_lowest_empty_state_percent": {"Br 4p": 45, "Pd 4d": 36, "Pt 5d": 12, "the rest": 7}}, "structure": {"cell": {"a": 10.958, "b": 11.734, "c": 7.905, "beta": 106.16}, "sites": [["Pd", "4e", 0, 0.1531, 0.25], ["Pt", "8f", 0.1005, 0.3794, 0.5939], ["Br", "8f", 0.096, 0.1717, 0.5688], ["Br", "8f", 0.108, 0.4133, 0.1141], ["Br", "8f", 0.2019, 0.1319, 0.1735]], "relaxed_in": "r²SCAN+rVV10", "starting_structure": "a calculated one from the Alexandria database"}, "ground_state": {"method": "r²SCAN+rVV10", "program": "our DFT code", "energy_above_hull_meV_per_atom": 60, "magnetic_order": "none"}, "notes_on_the_results": {"notes": ["The remaining notes are on the crystal's structure and ground state.", "The crystal's relaxation moved far from the starting structure.", "In our tests on compounds of Rh, Ir, Pd, Pt or Au with oxygen or a halogen, so narrow a gap in r²SCAN+rVV10 was typically 45 to 65% narrower than HSE06's, which may itself be too wide."]}, "run_times": {"this_property": ["Our DFT code, r²SCAN+rVV10 single point with density of states (18 atoms, 4×4×4 k-mesh, 392-point k-mesh for the density of states): 57 s on 16 vCPUs (Intel Xeon)."]}}